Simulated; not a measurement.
{"formula": "Ba4Mn2PtO10", "space_group": "Cmce", "property": "band gap", "method": {"name": "HSE06, without phonons or spin–orbit coupling, but for the values that name the coupling", "program": "dft", "known_error": "In our tests on 44 magnetic insulators of 3d metals, HSE06 missed the measured gap, mostly an edge of absorption, by 0.7 eV on average, and was usually too wide."}, "notes": ["Excitations within a partly filled d shell can absorb light far below this gap.", "That is with the moments along c, and is only an estimate, since a magnet's band edges may be other states in the two methods.", "The remaining notes are on the crystal's structure and ground state.", "r²SCAN+U can choose the wrong magnetic order, or give one to a crystal that really has none."], "caution": "The crystal's structure or ground state is in some doubt; see the notes after the results.", "structure": {"cell": {"a": 5.689, "b": 13.194, "c": 13.088}, "sites": [["Ba", "8f", 0, 0.0326, 0.3575], ["Ba", "8f", 0, 0.239, 0.1141], ["Mn", "8f", 0, 0.1313, 0.844], ["Pt", "4a", 0, 0, 0], ["O", "8e", 0.25, 0.3782, 0.25], ["O", "8f", 0, 0.0301, 0.1516], ["O", "8f", 0, 0.2322, 0.3468], ["O", "16g", 0.2216, 0.1111, 0.9567]], "relaxed_in": "r²SCAN+U (U = 1.7 eV on Mn)", "starting_structure": "a guess, made by putting other elements into another crystal's structure, and relaxing or resizing it with learned potentials"}, "values": {"band_gap_eV": 3.25, "gap_type": "direct", "valence_top_at": "Γ", "conduction_bottom_at": "Γ", "least_direct_gap_eV": 3.25, "band_gap_with_spin_orbit_eV": 3.11, "sizes_of_the_largest_moments_within_atomic_spheres_μB": {"Mn": 2.5}}, "ground_state": {"method": "r²SCAN+U", "program": "dft", "energy_above_hull_meV_per_atom": 0, "band_gap_eV": 2.02, "band_gap_with_spin_orbit_eV": 1.88, "magnetic_order": "antiferromagnetic"}, "notes_on_the_results": {"notes": ["The gap with spin–orbit coupling is HSE06's, less the 0.14 eV that the coupling takes from the gap in r²SCAN+U on this structure.", "The remaining notes are on the crystal's structure and ground state.", "The ground state's band edges weren't searched for again with spin–orbit coupling, so its gap with that may be too wide."]}, "run_times": {"this_property": ["HSE06 single point with band energies (34 atoms, 24 k-points, bands at 3 k-points, spin-polarised): 89 s on 32 vCPUs (AMD EPYC)."]}}